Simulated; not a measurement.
{"series": "CHCHCCH* → CHCCHC* + H*, on the clean faces of conductors", "what_changes": "the face", "about": "These values are gathered from the members' own records, and the series may have further members that aren't given here. A pair of members is compared in the methods that have both. The methods disagree on it if two put it in opposite orders, each by more than any stated margin, and it's otherwise too close to tell if one is within that margin. Signs are counted likewise. A percentage is null where the mean size is within the margin. Agreement between methods doesn't show that they're right.", "quantities": [{"quantity": "the reaction's energy, in eV", "methods_and_checks": ["Plane-wave PAW DFT. rev-vdW-DF2 made the structures and vibrations, from starts that learned potentials proposed, and r²SCAN+rVV10, optB88-vdW and RPBE are single points on those structures. optB88-vdW is close kin to rev-vdW-DF2, so their agreement shows little, and RPBE has no dispersion, so it binds large fragments too weakly. A star marks what is adsorbed. Each fragment is alone in its cell on a clean face, where a film that grows is crowded and rough. Energies are electronic, with no zero-point energy unless they say so. Against 9 binding energies of H, O and small molecules on Ru, Rh and Ir, derived from measurements, the mean absolute error was 0.33 eV (29% of the mean size) in rev-vdW-DF2, 0.49 (43%) in r²SCAN+rVV10, 0.33 (29%) in optB88-vdW and 0.29 (25%) in RPBE. In rev-vdW-DF2, all of them were too strong. RPBE's error is mostly that of NH₃ and two alkanes, which it binds too weakly or not at all. In rev-vdW-DF2, 7 differences between them of over 0.2 eV (0.61 on average) were 25% off, and 100% had the right sign. So rev-vdW-DF2 missed our pass mark (0.2 eV and 25%, with differences under 50% off and 85% right in sign). Trends between faces are barely tested. No measured case had a halogen, a precursor or a large ligand, or was on Mo or a compound."], "members": [{"member": "Cu(111)", "rev-vdW-DF2": 1.03, "r²SCAN+rVV10": 0.95, "optB88-vdW": 1.09, "RPBE": 1.1}, {"member": "Ir(100)", "rev-vdW-DF2": 0.17, "r²SCAN+rVV10": 0.09, "optB88-vdW": 0.24, "RPBE": 0.21}, {"member": "Ir(211)", "rev-vdW-DF2": -0.02, "r²SCAN+rVV10": -0.07, "optB88-vdW": 0.02, "RPBE": -0.08}, {"member": "Rh(100)", "rev-vdW-DF2": 0.1, "r²SCAN+rVV10": 0.03, "optB88-vdW": 0.21, "RPBE": 0.15}, {"member": "Ru(10-11)", "rev-vdW-DF2": -0.31, "r²SCAN+rVV10": -0.39, "optB88-vdW": -0.21, "RPBE": -0.31}, {"member": "Ru(10-15)", "rev-vdW-DF2": -0.19, "r²SCAN+rVV10": -0.23, "optB88-vdW": -0.17, "RPBE": -0.2}], "agreement": {"margin": 0.05, "all methods but RPBE": {"on_each_member's_sign": {"agree": 4, "disagree": 0, "too_close_to_tell": 2}, "on_each_pair's_order": {"agree": 13, "disagree": 0, "too_close_to_tell": 2}}, "all methods": {"on_each_member's_sign": {"agree": 4, "disagree": 0, "too_close_to_tell": 2}, "on_each_pair's_order": {"agree": 13, "disagree": 0, "too_close_to_tell": 2}}, "r²SCAN+rVV10 against rev-vdW-DF2": {"on_each_member's_sign": {"agree": 4, "disagree": 0, "too_close_to_tell": 2}, "on_each_pair's_order": {"agree": 15, "disagree": 0}, "mean_difference": -0.0667, "mean_absolute_difference_as_percent_of_the_mean_size": 22.0, "mean_absolute_difference_in_changes_between_members_as_percent_of_their_mean_size": 3.8}, "optB88-vdW against rev-vdW-DF2": {"on_each_member's_sign": {"agree": 5, "disagree": 0, "too_close_to_tell": 1}, "on_each_pair's_order": {"agree": 13, "disagree": 0, "too_close_to_tell": 2}, "mean_difference": 0.0667, "mean_absolute_difference_as_percent_of_the_mean_size": 22.0, "mean_absolute_difference_in_changes_between_members_as_percent_of_their_mean_size": 8.1}, "RPBE against rev-vdW-DF2": {"on_each_member's_sign": {"agree": 5, "disagree": 0, "too_close_to_tell": 1}, "on_each_pair's_order": {"agree": 15, "disagree": 0}, "mean_difference": 0.015, "mean_absolute_difference_as_percent_of_the_mean_size": 12.6, "mean_absolute_difference_in_changes_between_members_as_percent_of_their_mean_size": 11.0}}}, {"quantity": "the barrier, as the rise from the reactants to the highest of them, the top and the products, in eV", "methods_and_checks": ["Plane-wave PAW DFT. rev-vdW-DF2 made the structures and vibrations, from starts that learned potentials proposed, and r²SCAN+rVV10, optB88-vdW and RPBE are single points on those structures. optB88-vdW is close kin to rev-vdW-DF2, so their agreement shows little, and RPBE has no dispersion, so it binds large fragments too weakly. A star marks what is adsorbed. Each fragment is alone in its cell on a clean face, where a film that grows is crowded and rough. Energies are electronic, with no zero-point energy unless they say so. Against 15 barriers of small molecules on Ru, Rh, Ir and NiAl, derived from measurements (three are those of functionals that match molecular beams, one of them RPBE), the mean absolute error was 0.41 eV (46% of the mean size) in rev-vdW-DF2, 0.50 (55%) in r²SCAN+rVV10, 0.35 (39%) in optB88-vdW and 0.16 (18%) in RPBE. On average rev-vdW-DF2 put the 7 from the gas 0.56 eV (77%) too low, the 5 splittings on the surface 0.29 eV (31%) too low and the 3 recombinations 0.28 eV (22%) too high. In rev-vdW-DF2, 29 differences between them of over 0.2 eV (0.87 on average) were 58% off, and 86% had the right sign. So rev-vdW-DF2 missed our pass mark (0.2 eV and 25%, with differences under 50% off and 85% right in sign). RPBE met it. Trends between faces are barely tested. No measured case had a halogen, a precursor or a large ligand, or was on Mo or a silicide."], "members": [{"member": "Cu(111)", "rev-vdW-DF2": 1.67, "r²SCAN+rVV10": 1.66, "optB88-vdW": 1.75, "RPBE": 1.76}, {"member": "Ir(100)", "rev-vdW-DF2": 0.84, "r²SCAN+rVV10": 0.83, "optB88-vdW": 0.9, "RPBE": 0.87}, {"member": "Ir(211)", "rev-vdW-DF2": 0.71, "r²SCAN+rVV10": 0.73, "optB88-vdW": 0.75, "RPBE": 0.64}, {"member": "Rh(100)", "rev-vdW-DF2": 0.7, "r²SCAN+rVV10": 0.67, "optB88-vdW": 0.79, "RPBE": 0.74}, {"member": "Ru(10-11)", "rev-vdW-DF2": 0.49, "r²SCAN+rVV10": 0.5, "optB88-vdW": 0.54, "RPBE": 0.52}, {"member": "Ru(10-15)", "rev-vdW-DF2": 0.35, "r²SCAN+rVV10": 0.36, "optB88-vdW": 0.37, "RPBE": 0.33}], "agreement": {"margin": 0.05, "all methods but RPBE": {"on_each_member's_sign": {"agree": 6, "disagree": 0}, "on_each_pair's_order": {"agree": 14, "disagree": 0, "too_close_to_tell": 1}}, "all methods": {"on_each_member's_sign": {"agree": 6, "disagree": 0}, "on_each_pair's_order": {"agree": 14, "disagree": 1}}, "r²SCAN+rVV10 against rev-vdW-DF2": {"on_each_member's_sign": {"agree": 6, "disagree": 0}, "on_each_pair's_order": {"agree": 14, "disagree": 0, "too_close_to_tell": 1}, "mean_difference": -0.00167, "mean_absolute_difference_as_percent_of_the_mean_size": 1.9, "mean_absolute_difference_in_changes_between_members_as_percent_of_their_mean_size": 4.3}, "optB88-vdW against rev-vdW-DF2": {"on_each_member's_sign": {"agree": 6, "disagree": 0}, "on_each_pair's_order": {"agree": 14, "disagree": 0, "too_close_to_tell": 1}, "mean_difference": 0.0567, "mean_absolute_difference_as_percent_of_the_mean_size": 7.1, "mean_absolute_difference_in_changes_between_members_as_percent_of_their_mean_size": 6.3}, "RPBE against rev-vdW-DF2": {"on_each_member's_sign": {"agree": 6, "disagree": 0}, "on_each_pair's_order": {"agree": 14, "disagree": 0, "too_close_to_tell": 1}, "mean_difference": 0.0167, "mean_absolute_difference_as_percent_of_the_mean_size": 5.9, "mean_absolute_difference_in_changes_between_members_as_percent_of_their_mean_size": 12.8}}}]}